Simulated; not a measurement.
{"formula": "Sr2Pt5Ge4", "space_group": "Fmmm", "property": "optical response and colour of a metal", "method": {"name": "r²SCAN", "program": "dft", "known_error": "In our tests on 21 metals, its reflectance near 633 nm missed the measured one by 4 percentage points in the median, but by 19 to 28 in copper, TiN and AuAl₂, and in an earlier test by 38 in VN."}, "notes": ["The spectrum is that of independent particles, without local fields or spin–orbit coupling. The free electrons' damping isn't calculated, but taken as 0.1 eV. The transitions between bands are smeared by 0.1 eV, and their lifetimes, which would smooth peaks and dips, are left out.", "A reflectance is a flat surface's at normal incidence, and the colour is that of its mirror reflection in daylight. They and ε are means over polarisations. The film is free-standing and has that mean ε, and the sunlight is AM1.5G. The sphere is far smaller than the wavelength, and a value for a range is a mean over photon energy.", "The lowest plasmon is taken as the first energy at which ε₁ rises through zero with an ε₂ under 2, or under 5 if that zero is sharp. The strongest peak of energy loss can lie far higher. Over 8 eV ε₁ often grazes zero, so the plasmon can be many eV wide, and another zero could have counted. Its energy hasn't been tested against measurement."], "values": {"unscreened_plasma_energy_of_free_electrons_eV": 3.8, "least_unscreened_plasma_energy_over_polarisations_eV": 2.63, "polarisation_of_plasmon_and_onset": "along c", "lowest_plasmon_eV": 14.19, "interband_onset_eV": null, "reflectance_percent": {"450 nm": 43, "550 nm": 48, "633 nm": 53, "650 nm": 53}, "permittivity_at_633_nm": {"ε1": -2.7, "ε2": 13}, "interband_ε2": {"0.5 eV": 64, "0.75 eV": 39, "1 eV": 26, "1.25 eV": 23, "1.5 eV": 17, "2 eV": 12, "3 eV": 8.2, "5 eV": 6.5}, "plasmonic_quality_−ε1/ε2_at_633_nm": 0.2, "colour_CIELAB": {"L*": 75, "a*": 1, "b*": 7, "C*": 7}, "sunlight_absorbed_by_an_opaque_piece_percent": 45, "daylight_through_a_10_nm_film_percent": 36, "width_of_hyperbolic_range_eV": 0.0, "absorption_of_a_small_sphere_in_water_um2_per_um3": {"400 to 700 nm": 20, "700 to 1350 nm": 6.1}, "mean_interband_ε2_from_800_to_2500_nm": 31}, "structure": {"cell": {"a": 5.599, "b": 10.414, "c": 15.157}, "sites": [["Sr", "8i", 0, 0, 0.3671], ["Pt", "4a", 0, 0, 0], ["Pt", "8e", 0.25, 0.25, 0], ["Pt", "8f", 0.25, 0.25, 0.25], ["Ge", "16m", 0, 0.162, 0.1258]], "relaxed_in": "r²SCAN", "starting_structure": "a calculated one from the Alexandria database"}, "ground_state": {"method": "r²SCAN", "program": "dft", "energy_above_hull_meV_per_atom": 81, "magnetic_order": "none"}, "notes_on_the_results": {"notes": ["The free electrons' plasma energy is 3.80 eV (2.8 along a, 2.6 along b and 5.3 along c). The plasmon is given for light polarised along c, where the crystal conducts best. That polarisation's ε₁ first rises through zero at 5.35 eV, but with an ε₂ of 5.4 that is too damped to count as a plasmon. The lowest zero that is sharp, or has little loss, is the plasmon at 14.19 eV.", "For light polarised along c, the ε₂ of the transitions between bands is already over 1 at 0.3 eV, the lowest energy that is looked at, so no onset is given. A clear window, in which it stays under 1 just above the plasmon, is looked for only where the plasmon lies under 5 eV.", "At 633 nm, by axis, ε is 3.7 + 11i along a, 0.67 + 16i along b and −12 + 13i along c. Depending on the polarisation, it reflects 39% along a, 49% along b and 70% along c, a contrast of 32 points by the unrounded values.", "The absorption of a small sphere of it in water has no strong, clear peak between 0.5 and 5 eV, but rises to 53 μm² per μm³ by 5 eV. The sphere's plasmon needs ε₁ near −3.5 and a small ε₂.", "From 0.71 eV to 5.34 eV, ε₁ is negative for one polarisation and positive for another, and that is the widest of several such stretches. But to count as hyperbolic it has to be larger in size than ε₂ in both, and no such range is 0.05 eV wide. Within that stretch it comes nearest at 3.17 eV, where ε is 5.7 + 9.5i along a, 2.7 + 7.0i along b and −4.7 + 7.8i along c."]}, "run_times": {"this_property": ["r²SCAN single point with independent-particle optics (11 atoms, 324 k-points, 184 bands, k·p interpolation between the k-points): 4.2 min on 4 vCPUs (Intel Xeon)."]}}